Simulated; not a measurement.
{"material": "amorphous SiO₂/largely crystalline HfO₂ with an oxide layer of 75% In and 25% La", "family": "dipole layers between amorphous silica and largely crystalline hafnia", "design": {"dopant": "La", "codopant": "In", "share": 75}, "added_cations_1e14_per_cm2": {"In": 5.44, "La": 1.81}, "method": "Learned potentials made this structure. NEP89 quenched the two films, and PET-MAD relaxed them, and then, with every mass set to 25 u, melted the middle of the stack at 5000 K, held it at 3200 K for 4.5 ps, cooled it to 1400 K in 9 ps and then to 100 K, and relaxed it. r²SCAN at 500 eV (PAW, Γ point, dipole correction) then relaxed it for up to 12 steps, towards 0.12 eV/Å. Atoms tagged 0 stayed where the potentials put them, and those tagged 2 moved as one body. The undoped stacks' and crystalline oxides' values were calculated beforehand in the DFT code, with the same PAW files. A threshold shift is the vacuum step of a blank, which is the same stack with a layer of HfO₂, less this stack's.", "check_against_measurements": "This method missed its check: for six elements, differences between mean shifts were 0.32 V off, where 0.25 was allowed and predicting no change gives 0.44. That supports a large change's direction, and not its size. The other quantities are unchecked. No measured shift was compared for In.", "limits": "There is no silicon channel, gate metal or fixed charge, and the layer was put at the interface by hand. The potentials have no explicit long-range electrostatics. PET-MAD's energies favour large dipoles more than r²SCAN's do, so it probably exaggerates differences between layers. The slab's free faces can set its gap. The melt's height is fixed by an assumed volume for each oxide, which the added thickness mostly repeats.", "note": "This is one small glass. Its step scatters from glass to glass by 0.6 to 1.2 V, depending on the layer, so only the mean of many is a prediction. A state's shares are as the DFT code divides it among the atoms, and another division would give other shares.", "zero_of_the_shifts": "The blank only adds HfO₂ to HfO₂, which should shift nothing, yet its vacuum step lies 0.26 ± 0.05 V from that of the stack with no layer, for an unknown cause. So the zero of these shifts is unsure by about that much, and those from the blank were mostly more negative than the measured ones. This layer's mean shift is negative from the blank and positive from the stack with no layer, so the calculation doesn't show which way it moves a threshold.", "threshold_shift_of_all_cells_V": {"mean": -0.252, "standard_error": 0.069, "cells": 127, "mean_from_the_stack_with_no_layer": 0.016}, "r2SCAN": {"vacuum_step_hafnia_less_silica_eV": -1.249, "slab_gap_eV": 2.971, "highest_filled_state_shares": {"O": 0.94, "Si": 0.0, "Hf": 0.04, "In": 0.01, "La": 0.01}, "lowest_empty_state_shares": {"O": 0.58, "Si": 0.02, "Hf": 0.04, "In": 0.34, "La": 0.02}, "threshold_shift_V": -0.542, "largest_force_left_eV_per_angstrom": 0.105, "dopants": {"In": {"effective_coordination_number": 4.56, "oxygen_bond_angstrom": 2.111, "share_of_its_oxygens_on_Si": 0.33, "share_of_its_oxygens_on_Hf": 0.52}, "La": {"effective_coordination_number": 5.21, "oxygen_bond_angstrom": 2.347, "share_of_its_oxygens_on_Si": 0.17, "share_of_its_oxygens_on_Hf": 0.67}}, "Si_O_Si_bridges": 43, "oxygens_on_one_Si": 10, "O_O_bonds": 0}, "structure_from_the_learned_potentials": {"cell_angstrom": [10.5, 10.5, 29.0], "elements": "O O Si O Si O Si O O O O Si O Si O O Si O O O O O O Si O O O O Si O O O Si Si Si O O Si O O Si O Si O O Si Si O O Si O Si Si O Si Si O O O O O O O O O O O Si O O Si Si Hf O O Hf O Hf Hf O O O O O O Hf O Hf O O O O O Hf Hf O Hf Hf O O Hf Hf O O Hf Hf Hf O O Hf O Hf O O O O O O Hf Hf O O O Hf O Hf O O O O O O O O O O O O Hf O O O Hf Hf In O O O In O In O In O O O La In O In O La O O", "tags": "11100011000100101010111111001111011110100100110001010000101110011011010122222211221222221121222212211121121121211122221212121121112111112112112111111111111111111111", "positions_angstrom": [[7.401, 2.776, 10.387], [3.23, 5.514, 9.945], [0.415, 6.129, 10.609], [10.055, 2.446, 8.923], [4.059, 4.326, 5.973], [10.076, 6.903, 7.765], [3.094, 5.978, 11.492], [8.245, 1.589, 12.705], [9.13, 8.247, 5.886], [6.52, 6.773, 7.728], [8.006, 0.011, 5.818], [4.273, 8.672, 10.606], [5.602, 4.932, 5.907], [1.937, 6.441, 5.665], [1.056, 7.346, 9.73], [5.473, 0.71, 6.556], [7.33, 6.388, 13.892], [7.048, 4.171, 7.96], [6.496, 5.008, 13.957], [9.766, 10.467, 7.671], [9.001, 0.651, 10.243], [5.534, 8.025, 9.827], [3.47, 9.471, 9.411], [3.16, 0.588, 9.371], [5.039, 3.783, 9.542], [9.516, 6.379, 11.351], [3.003, 5.303, 5.127], [2.064, 6.485, 7.29], [7.853, 1.383, 11.139], [6.991, 0.141, 14.705], [2.263, 3.225, 9.365], [3.715, 5.062, 12.631], [3.913, 1.186, 6.4], [7.946, 6.576, 10.957], [6.669, 3.968, 9.552], [4.534, 9.751, 11.805], [1.461, 5.966, 11.865], [9.46, 9.825, 6.181], [7.157, 5.308, 10.336], [7.665, 1.368, 8.013], [1.809, 9.397, 5.923], [8.033, 7.705, 9.778], [6.841, 5.403, 6.905], [6.835, 9.361, 7.932], [6.672, 0.303, 11.006], [0.671, 3.212, 9.817], [6.793, 7.977, 8.787], [0.389, 10.054, 5.397], [3.007, 0.001, 5.69], [5.185, 0.706, 11.483], [3.948, 2.685, 5.681], [3.538, 4.209, 9.044], [1.074, 7.456, 8.126], [0.328, 6.162, 5.36], [9.141, 1.09, 8.687], [9.542, 6.713, 6.238], [2.498, 1.73, 12.844], [3.537, 4.511, 7.454], [4.369, 1.292, 10.193], [5.384, 1.804, 12.623], [0.258, 4.78, 9.752], [3.166, 1.264, 7.845], [1.465, 8.93, 7.485], [0.551, 2.654, 11.343], [3.541, 7.516, 11.46], [2.218, 7.992, 5.161], [0.558, 0.108, 12.551], [8.086, 1.254, 14.289], [8.254, 5.712, 6.125], [1.819, 0.746, 10.277], [6.946, 0.243, 7.062], [1.36, 1.273, 11.788], [9.841, 8.89, 23.436], [2.837, 2.392, 21.867], [8.086, 4.796, 23.862], [8.09, 0.982, 22.347], [9.836, 2.395, 21.864], [4.588, 0.982, 22.35], [4.552, 5.503, 18.265], [2.822, 6.677, 18.39], [2.838, 7.64, 21.85], [1.089, 10.034, 23.868], [2.992, 1.483, 18.062], [8.092, 10.039, 23.868], [9.84, 5.113, 22.048], [6.34, 8.891, 23.44], [6.338, 10.367, 22.058], [1.091, 6.228, 22.33], [8.109, 6.546, 20.208], [1.291, 6.157, 16.45], [4.586, 10.038, 23.873], [1.06, 1.296, 20.021], [9.844, 7.641, 21.848], [2.84, 3.646, 23.448], [6.339, 3.649, 23.443], [8.087, 2.353, 23.819], [2.826, 2.758, 19.7], [9.838, 3.647, 23.446], [9.841, 10.367, 22.052], [6.614, 7.539, 14.792], [4.428, 0.022, 18.246], [8.181, 10.442, 18.543], [4.59, 2.351, 23.824], [1.094, 9.129, 20.023], [6.406, 7.855, 19.756], [1.089, 0.981, 22.346], [9.857, 2.716, 19.703], [4.279, 3.022, 15.197], [1.089, 7.592, 23.806], [9.899, 7.962, 19.764], [1.09, 4.79, 23.864], [1.049, 5.412, 18.295], [9.81, 4.067, 17.804], [8.087, 9.084, 20.027], [6.339, 5.114, 22.042], [8.092, 7.598, 23.801], [6.334, 2.393, 21.863], [2.841, 5.111, 22.05], [2.816, 8.032, 19.818], [8.09, 6.231, 22.328], [1.572, 8.381, 14.895], [4.591, 4.795, 23.864], [9.676, 1.438, 18.048], [2.839, 8.889, 23.438], [1.043, 3.854, 19.825], [6.38, 9.133, 15.81], [1.085, 2.348, 23.82], [4.41, 3.962, 19.704], [6.406, 6.478, 18.331], [4.721, 9.061, 19.585], [6.341, 7.644, 21.849], [1.056, 6.57, 20.147], [8.858, 6.186, 14.416], [8.245, 1.236, 20.17], [4.539, 9.44, 16.416], [9.755, 6.59, 18.265], [4.593, 7.597, 23.801], [2.687, 4.081, 17.869], [8.153, 5.351, 18.488], [2.839, 10.365, 22.054], [1.282, 0.886, 16.323], [4.627, 6.613, 20.184], [4.59, 6.23, 22.329], [1.054, 0.078, 18.357], [2.519, 2.724, 16.229], [4.383, 1.212, 20.138], [7.877, 2.619, 15.234], [7.266, 6.974, 12.354], [2.929, 7.675, 16.31], [9.512, 0.769, 14.939], [9.874, 2.52, 16.18], [2.621, 9.308, 18.063], [6.15, 3.882, 15.564], [6.305, 0.805, 18.018], [0.87, 3.585, 15.242], [9.925, 9.395, 18.162], [0.535, 5.914, 14.386], [3.955, 3.124, 13.111], [6.477, 4.155, 17.588], [0.901, 10.291, 14.525], [7.17, 8.909, 17.608], [6.286, 2.641, 19.552], [4.372, 6.162, 16.411], [8.252, 3.945, 19.871]]}, "structure_after_r2SCAN": {"cell_angstrom": [10.5, 10.5, 29.0], "elements": "O O Si O Si O Si O O O O Si O Si O O Si O O O O O O Si O O O O Si O O O Si Si Si O O Si O O Si O Si O O Si Si O O Si O Si Si O Si Si O O O O O O O O O O O Si O O Si Si Hf O O Hf O Hf Hf O O O O O O Hf O Hf O O O O O Hf Hf O Hf Hf O O Hf Hf O O Hf Hf Hf O O Hf O Hf O O O O O O Hf Hf O O O Hf O Hf O O O O O O O O O O O O Hf O O O Hf Hf In O O O In O In O In O O O La In O In O La O O", "tags": "11100011000100101010111111001111011110100100110001010000101110011011010122222211221222221121222212211121121121211122221212121121112111112112112111111111111111111111", "positions_angstrom": [[7.37, 2.811, 10.302], [3.171, 5.603, 9.836], [0.404, 6.152, 10.585], [10.055, 2.446, 8.923], [4.059, 4.326, 5.973], [10.076, 6.903, 7.765], [3.09, 5.973, 11.409], [8.159, 1.791, 12.59], [9.13, 8.247, 5.886], [6.52, 6.773, 7.728], [8.006, 0.011, 5.818], [4.288, 8.665, 10.61], [5.602, 4.932, 5.907], [1.937, 6.441, 5.665], [1.025, 7.391, 9.731], [5.473, 0.71, 6.556], [7.177, 6.646, 13.822], [7.048, 4.171, 7.96], [6.289, 5.314, 13.771], [9.766, 10.467, 7.671], [8.962, 0.661, 10.231], [5.552, 8.021, 9.838], [3.48, 9.468, 9.419], [3.124, 0.574, 9.355], [5.017, 3.848, 9.56], [9.519, 6.391, 11.372], [3.003, 5.303, 5.127], [2.064, 6.485, 7.29], [7.802, 1.438, 11.063], [6.96, 0.393, 14.608], [2.257, 3.259, 9.35], [3.736, 4.933, 12.399], [3.913, 1.186, 6.4], [7.954, 6.634, 10.939], [6.645, 4.032, 9.545], [4.535, 9.742, 11.804], [1.466, 5.985, 11.82], [9.46, 9.825, 6.181], [7.161, 5.35, 10.353], [7.665, 1.368, 8.013], [1.809, 9.397, 5.923], [8.073, 7.713, 9.723], [6.841, 5.403, 6.905], [6.835, 9.361, 7.932], [6.614, 0.366, 10.967], [0.664, 3.26, 9.768], [6.793, 7.977, 8.787], [0.389, 10.054, 5.397], [3.007, 0.001, 5.69], [5.133, 0.715, 11.486], [3.948, 2.685, 5.681], [3.524, 4.25, 9.035], [1.074, 7.456, 8.126], [0.328, 6.162, 5.36], [9.141, 1.09, 8.687], [9.542, 6.713, 6.238], [2.275, 1.566, 12.858], [3.537, 4.511, 7.454], [4.26, 1.318, 10.243], [5.25, 1.798, 12.642], [0.233, 4.822, 9.705], [3.166, 1.264, 7.845], [1.465, 8.93, 7.485], [0.56, 2.709, 11.29], [3.559, 7.503, 11.463], [2.218, 7.992, 5.161], [0.266, 0.142, 12.37], [8.004, 1.538, 14.176], [8.254, 5.712, 6.125], [1.731, 0.727, 10.179], [6.946, 0.243, 7.062], [1.184, 1.227, 11.658], [9.702, 9.558, 23.132], [2.699, 3.061, 21.563], [7.948, 5.465, 23.559], [7.951, 1.651, 22.044], [9.697, 3.063, 21.56], [4.45, 1.651, 22.047], [4.407, 6.095, 17.992], [2.687, 7.302, 18.074], [2.699, 8.309, 21.547], [0.95, 10.703, 23.564], [2.856, 2.098, 17.81], [7.954, 10.707, 23.565], [9.701, 5.782, 21.744], [6.201, 9.56, 23.136], [6.199, 11.036, 21.755], [0.952, 6.896, 22.027], [7.974, 7.184, 19.876], [1.187, 6.632, 16.159], [4.447, 10.706, 23.57], [0.924, 1.931, 19.75], [9.706, 8.309, 21.544], [2.701, 4.314, 23.145], [6.2, 4.318, 23.14], [7.948, 3.021, 23.516], [2.687, 3.376, 19.428], [9.699, 4.315, 23.142], [9.702, 11.036, 21.748], [6.476, 7.853, 14.645], [4.277, 0.623, 17.973], [8.035, 11.053, 18.284], [4.452, 3.019, 23.52], [0.929, 9.75, 19.732], [6.282, 8.476, 19.436], [0.95, 1.65, 22.042], [9.719, 3.352, 19.412], [4.134, 3.245, 15.046], [0.95, 8.26, 23.503], [9.74, 8.577, 19.457], [0.951, 5.459, 23.56], [0.901, 6.01, 18.035], [9.701, 4.641, 17.508], [7.957, 9.733, 19.786], [6.2, 5.782, 21.739], [7.953, 8.267, 23.498], [6.196, 3.062, 21.56], [2.702, 5.779, 21.746], [2.681, 8.66, 19.514], [7.951, 6.9, 22.025], [1.469, 8.847, 14.647], [4.452, 5.463, 23.561], [9.55, 2.036, 17.781], [2.7, 9.558, 23.135], [0.901, 4.485, 19.56], [6.218, 9.444, 15.661], [0.946, 3.016, 23.517], [4.277, 4.579, 19.414], [6.25, 7.042, 18.031], [4.588, 9.689, 19.315], [6.202, 8.312, 21.546], [0.928, 7.207, 19.845], [8.632, 6.383, 14.493], [8.109, 1.878, 19.868], [4.393, 9.871, 16.192], [9.626, 7.189, 17.956], [4.454, 8.266, 23.498], [2.531, 4.67, 17.613], [8.018, 5.95, 18.144], [2.7, 11.034, 21.751], [1.176, 1.427, 16.096], [4.475, 7.248, 19.875], [4.451, 6.898, 22.026], [0.895, 0.678, 18.107], [2.334, 3.296, 16.026], [4.248, 1.84, 19.846], [7.715, 2.935, 15.031], [7.284, 7.192, 12.274], [2.83, 8.162, 15.998], [9.456, 1.183, 14.809], [9.736, 3.056, 15.894], [2.49, 9.957, 17.831], [5.984, 4.157, 15.349], [6.168, 1.384, 17.724], [0.737, 4.082, 14.918], [9.754, 9.992, 17.869], [0.325, 6.431, 14.17], [3.716, 3.032, 13.003], [6.364, 4.703, 17.294], [0.864, 10.778, 14.34], [6.982, 9.424, 17.482], [6.152, 3.251, 19.249], [4.227, 6.632, 16.105], [8.122, 4.585, 19.554]]}, "run_times": ["melt and quench of 2 cells with the learned potential PET-MAD, 64 runs (164 atoms): 2,007 to 5,425 s each on 4 vCPUs (AMD EPYC, Intel Xeon).", "r²SCAN relaxation, 127 runs (164 atoms): 134 to 1,088 s each on 16 vCPUs (AMD EPYC, Intel Xeon).", "HSE06 single point, 4 runs (164 atoms): 428 to 749 s each on 16 vCPUs (AMD EPYC)."]}